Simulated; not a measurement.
{"fragment": "SiCl2", "formula": "SiCl2", "covered_by": "N*, 9 in the cell, or 7.3 a nm²", "face": "tetragonal MoSi₂(112)", "about": "Part of a network of reactions for the thermal atomic layer deposition of MoSi2 on itself. The slab was cut from the crystal at rev-vdW-DF2's lattice (a = 3.215, c = 7.867 Å), and is 8.3 Å thick, with its lowest 57% of atoms held and Si outermost. In rev-vdW-DF2 it had the lowest surface energy of 19 endings of 9 low-index faces that aren't polar, each in its smallest cell, at chemical potentials midway between those of the film's equilibria with its two neighbouring solids. In rev-vdW-DF2's tests of this slab with Cl, CO and an adatom, a finer k-mesh than the energies' moved an energy of adsorption by up to 0.02 eV (1.8%), a wider cell (where the site was the same) by 0.03 eV (2.3%), and more held layers by 0.09 eV (7.4%), where the percentages are of those energies' mean size. Its outer atoms shift off their symmetric places, in patterns that lie within 0.02 eV a cell of one another. The film is taken to be this form of the crystal, though it may grow in another, or be amorphous.", "method": "Plane-wave PAW DFT in our DFT code. rev-vdW-DF2 made the structures and vibrations, from starts that learned potentials proposed, and r²SCAN+rVV10, optB88-vdW and RPBE are single points on those structures. optB88-vdW is close kin to rev-vdW-DF2, so their agreement shows little. RPBE has no dispersion, so it binds large fragments too weakly, to the slab and to each other. A star marks what is adsorbed. Energies are electronic, with no zero-point energy unless they say so. PET-MAD ran with D3 dispersion. The slab is Mo24Si60, with its lowest 48 atoms held, in a cell of 1.24 nm² by 25 Å, with a dipole correction. Its k-mesh is 2×2 shifted for structures and 3×3 for energies, which are extrapolated from a Gaussian smearing of 0.2 eV. Each energy had a search for lower electronic states. rev-vdW-DF2's also tested for a magnet, and the other methods have spin only where it found one. In a bond or a structure the slab's atoms are marked (s) and the layer's (l), and z is from the slab's highest atom under the layer alone. Atoms count as bonded within 1.22 times the sum of their covalent radii plus 0.1 Å, and hollows of different stacking aren't told apart. Wavenumbers are with the slab held still, so by the reduced mass the stretch of a bond to one of its atoms is too low, by up to about half where that atom is much the lighter. The layer is held still too, so the stretch of a heavy atom's bond to one of its light atoms can be several times too low. The layer's copies are spectators, and whatever the equation names is added to them. Every structure has that same count, which stay whole on the slab but are arranged anew, and its energy is taken against the layer alone, as its own search arranged it, which needn't be the lowest way. What is added can squeeze the spectators into the rest of a small cell, which can cost more than on a wide face at this coverage. Only a metal atom that is added, bare or in a complex, may bond to spectators, and not if one of its ligands is their like. Any other bond to one counts as another species, and so as another step. Whether such a layer would form, or last at a process's temperature, isn't tested here.", "the_layer_alone_in_rev-vdW-DF2": {"copies_by_their_bonds": {"N to 1 Mo and 2 Si": 7, "N to 3 Si": 2}, "it_rebuilds_the_face": "It moves atoms of the slab by up to about 1.4 Å."}, "known_errors": ["Against 9 binding energies of H, O and small molecules on Ru, Rh and Ir, derived from measurements, the mean absolute error was 0.33 eV (29% of the mean size) in rev-vdW-DF2, 0.49 (43%) in r²SCAN+rVV10, 0.33 (29%) in optB88-vdW and 0.29 (25%) in RPBE. In rev-vdW-DF2, all of them were too strong. RPBE's error is mostly that of NH₃ and two alkanes, which it binds too weakly or not at all. In rev-vdW-DF2, 7 differences between them of over 0.2 eV (0.61 on average) were 25% off, and 100% had the right sign. So rev-vdW-DF2 missed our pass mark (0.2 eV and 25%, with differences under 50% off and 85% right in sign). Trends between faces are barely tested. No measured case had a halogen, a precursor or a large ligand, or was on Mo or a compound.", "That check is of clean faces. Among spectators only two values were checked, water's binding among O on Ru and CO's barrier to burning among O on Rh (with 0.44 of a layer, against the measured 0.5), and the mean absolute error was 0.18 eV (20% of the mean size) in rev-vdW-DF2, 0.33 (37%) in r²SCAN+rVV10, 0.18 (21%) in optB88-vdW and 0.27 (30%) in RPBE. These are too few for a pass.", "A lower arrangement may exist. A fragment that is no step's reactant has seldom had such a start.", "Of 161 random states and tops on covered faces, a search twice as long from another seed found one lower by over 0.1 eV for 29 (18%), by 1.12 eV at most, and only a higher one for 25. It found one for 1 of the 2 that had none.", "In 14 random cases with no spin in the narrower cells, VASP's r²SCAN+rVV10 gave the saddles' heights over their two ends within 0.008 eV of this program's on average (1.0% of their mean size), and 0.04 eV at worst."], "search": "The learned potential PET-MAD relaxed 68 starts, and then 48 changes to the lowest. Some were set aside, as it bonded to a spectator (24 starts); it broke up (1 start). Another learned potential relaxed the lowest again. DFT relaxed 4 of the proposed structures.", "reaction": "SiCl2(g) → SiCl2*", "its_energy_eV": {"covered": {"rev-vdW-DF2": -1.82, "r²SCAN+rVV10": -2.09, "optB88-vdW": -1.91, "RPBE": -1.15, "range": "0.94 eV, 54% of their mean size (0.27 eV without RPBE)", "signs": "agree"}, "clean": {"rev-vdW-DF2": -2.14, "r²SCAN+rVV10": -2.51, "optB88-vdW": -2.11, "RPBE": -1.42}}, "rise_from_the_clean_face_eV": {"rev-vdW-DF2": 0.32, "r²SCAN+rVV10": 0.42, "optB88-vdW": 0.2, "RPBE": 0.27, "range": "0.22 eV, 73% of their mean size (0.22 eV without RPBE)", "signs": "agree"}, "in_rev-vdW-DF2": {"bonded": "Si to 2 Si", "bonded_on_the_clean_face": "Si to 1 Mo and 1 Si", "bonds_to_the_slab_Å": {"Si2–Si(s)": [2.39, 2.4]}, "own_bonds_Å": {"Cl1–Si2": 2.08, "Si2–Cl3": 2.08}, "bader_charge_e": -0.08, "bader_charges_e": {"Cl1": -0.72, "Si2": 1.35, "Cl3": -0.71}, "work_function_eV": {"the_layer_alone": 5.13, "with_it": 5.47}, "wavenumbers_cm-1": "48 60 66 115 130 227 313 504 516", "to_the_nearest_spectators_Å": ["Cl3–N(l) 3.26", "Si2–N(l) 3.33", "Si2–N(l) 3.55"], "structure_Å": "Cl1 0.00 0.00 2.93; Si2 1.61 -0.11 1.62; Cl3 3.29 -0.14 2.85; Si(s) 1.98 1.48 -0.14; Si(s) 2.00 -1.74 -0.09; N(l) 4.91 0.20 0.04; N(l) -1.28 -0.22 -0.02; N(l) 3.28 2.68 0.21"}, "doubts": ["Some of these results are doubtful; see the notes after them."], "notes_on_the_results": {"doubts": ["SiCl2*, with the layer, moves an atom of the slab by about 1.38 Å, so it doesn't simply lie on the face as that was cut."]}, "run_times": ["a search for a fragment's layers with the learned potential PET-MAD (102 atoms): 1,936 s on 16 vCPUs (AMD EPYC).", "anneals by molecular dynamics, and relaxations with a learned potential, and not DFT (93 atoms): 38 s on one shared H100.", "relaxations with a learned potential, and not DFT, 2 runs (93 to 96 atoms): 1 to 2 s each on one shared H100.", "rev-vdW-DF2 relaxation of a slab in our DFT code, 9 runs (93 to 96 atoms): 66 to 295 s each on 16 vCPUs (AMD EPYC, Intel Xeon).", "rev-vdW-DF2 single point on a slab in our DFT code, with a search for lower electronic states, 4 runs (93 to 96 atoms): 15 to 664 s each on 16 vCPUs (AMD EPYC, Intel Xeon).", "a search for a fragment's poses with the learned potential PET-MAD (87 atoms): 510 s on 16 vCPUs (AMD EPYC).", "a search for a fragment's poses among spectators with the learned potential PET-MAD (96 atoms): 384 s on 16 vCPUs (AMD EPYC).", "r²SCAN+rVV10 single point on a slab in our DFT code, with a search for lower electronic states, 2 runs (93 to 96 atoms): 349 to 410 s each on 16 vCPUs (Intel Xeon).", "optB88-vdW single point on a slab in our DFT code, with a search for lower electronic states, 2 runs (93 to 96 atoms): 39 to 58 s each on 16 vCPUs (AMD EPYC).", "RPBE single point on a slab in our DFT code, with a search for lower electronic states, 2 runs (93 to 96 atoms): 28 to 36 s each on 16 vCPUs (AMD EPYC).", "rev-vdW-DF2 force constants of an adsorbate by finite differences in our DFT code (96 atoms): 595 s on 16 vCPUs (Intel Xeon)."]}